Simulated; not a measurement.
{"molecule": "NbPhF4", "what": "How tetrafluoro(phenyl)niobium ionises, takes up an electron and breaks into ions, in the gas", "formula": "C6H5F4Nb", "ligands": {"Ph": "phenyl"}, "about": "Each species is calculated as one molecule in vacuum, in its lowest form found. Molecules are chosen to fill series, and some have never been made.", "series": ["The ions of NbF4X, in the gas", "Ions by the loss of X from NbF4X, in the gas", "Ions by the loss of F from NbF4X, in the gas"], "method": {"program": "PySCF 2.15.1, with density fitting. Our own code converges most of its orbitals, by direct minimisation, moves the atoms, and does some of its sums in a faster order.", "structures": "Relaxed in ωB97X-D3(BJ) and def2-TZVP (def2-SVP on C and H past 12 atoms), with core potentials beyond Kr, and with diffuse s and p functions for an anion. Differences of its forces gave the harmonic vibrations. Hirshfeld's charges and spins rest on spherical, spin-restricted Hartree–Fock atoms in their ground configurations, with fractional fillings.", "search": "A neutral's shapes, conformers and spins were searched with the learned potential OrbMol-v2, and then with DFT. Each ion was relaxed in its likely spins, first in def2-SVP, from the neutral's structure, from forms that the potential proposed and, with up to 8 atoms, from stretched and bent ones. It's the lowest form that any start reached, even if its bonds changed. Other isomers weren't searched for, and may lie lower.", "energies": "Differences of single points on those structures, with all electrons and scalar relativity (X2C), in x2c-TZVPPall with diffuse s, p and d functions (on H, x2c-TZVPall with a diffuse s). Each electronic state is the lowest found in ωB97X-D3(BJ), and the other methods start from it. Open shells are unrestricted, and so is a singlet where that was found to lower it. The main method is ωB97M-V, whose VV10 term is added after convergence, and B2GP-PLYP is a double hybrid. Each species has the spin that is lowest in ωB97M-V, unless all three other functionals put another lower. PBE0, and r²SCAN more so, tend to spread a hole or an extra electron too widely, which makes such ions too stable. An anion counts only if it holds its electron, in ωB97M-V and at its own structure, since the energy of one that doesn't depends on the basis.", "shared_terms": "Every method's value includes the same spin–orbit shift, from two-component X2C with Boettger's screening, in a split-valence basis, with 30% exact and 70% non-collinear Slater exchange, whose spin part is scaled where a transition metal's spin would otherwise change. In tests that scaling itself lowered a state by up to 0.14 eV (2% of an ionisation energy), and which states had it isn't recorded. The shift can also miss much of a degenerate level's lowering, which matters most in small radicals of heavy metals. Adiabatic values and thresholds are for 0 K, with the same unscaled zero-point energies. Vertical ones have none. An affinity is positive where the anion lies below the neutral.", "neutrals_whose_search_was_refined_in_PBE0-D3(BJ)_in_dft": ["NbPhF4", "NbF4", "Ph"]}, "checks_against_measurements": ["On 24 measured vertical ionisation energies of transition metals' compounds (d⁰ and d¹⁰ halides and oxides, metallocenes and two carbonyls), ωB97M-V is off by a mean of 0.22 eV (2.3%), which passes the limit of 5% that was set beforehand, as do its trends. It had no case like this one, so this counts as unchecked.", "On 23 measured adiabatic ionisation energies of transition metals' compounds (small oxides, carbonyls, Cp compounds and three monofluorides), ωB97M-V is off by a mean of 0.22 eV (2.9%), which passes the limit of 5% that was set beforehand, as do its trends. It had no case like this one, so this counts as unchecked.", "On 36 measured adiabatic electron affinities of transition metals' compounds (mostly oxides and carbonyls, with only two halides), ωB97M-V is off by a mean of 0.20 eV (9.8%), which passes the limit of 12% that was set beforehand, as do its trends. It had no case like this one, so this counts as unchecked.", "On 14 measured vertical detachment energies (two thirds of them of metal halides' closed-shell anions), ωB97M-V is off by a mean of 0.13 eV (2.7%), but that is too few to judge. It gave no value for 1 more. Its mean signed error is -2.0%, and its largest is 0.22 eV. Its differences between related molecules are 17% off, and 5 of the 5 that are clearly not zero have the right sign. The other methods' mean errors are PBE0-D3(BJ) 11.1% on 14, r²SCAN-D4 15.0% on 14, B2GP-PLYP-D3(BJ) 5.4% on 14, CCSD(T) 1.2% on 14.", "On 16 measured thresholds of dissociative ionisation (of halomethanes, three hydrides and three carbonyls), ωB97M-V is off by a mean of 0.25 eV (2.1%), which passes the limit of 3% that was set beforehand, as do its trends. It had no case like this one, so this counts as unchecked.", "Vertical affinities and the other thresholds have no check of their own."], "check_of_the_search": "120 of these molecules, of up to 25 atoms, were drawn at random and calculated again from other starts, with twice the search. Of 63 main-group ones, 59 kept their ionisation energies and adiabatic affinity within 0.05 eV (about 0.5% of an ionisation energy), and in 1 a value changed by over 0.2 eV or only one search found the ion. Of 57 with a transition metal, 54 kept their ionisation energies and adiabatic affinity within 0.05 eV (about 0.5% of an ionisation energy), and in none a value changed by over 0.2 eV or only one search found the ion.", "check_in_a_second_code": "Psi4 1.11 repeated ωB97M-V's single points for 56 small molecules drawn at random, from its own first guess and with no search for the electronic state. Of 99 adiabatic ionisation energies and affinities, 88 agree within 0.02 eV (about 0.2% of an ionisation energy, or 1% of an affinity), and 9 differ by over 0.1 eV. In 8 of those Psi4's total energies are the higher, as they would be if it stopped in a higher state. The median difference is 0.3 meV. ", "doubts": ["Some of these results are doubtful; see the notes after them."], "ionisation": {"vertical_ionisation_energy": {"eV": {"ωB97M-V": 9.67, "PBE0-D3(BJ)": 9.65, "r²SCAN-D4": 9.6, "B2GP-PLYP-D3(BJ)": 9.76}, "agreement": "They agree on its sign, and span 0.16 eV (2% of ωB97M-V's).", "of_which_eV": {"spin–orbit": 0.0}}, "adiabatic_ionisation_energy": {"eV": {"ωB97M-V": 9.23, "PBE0-D3(BJ)": 9.22, "r²SCAN-D4": 9.18, "B2GP-PLYP-D3(BJ)": 9.34}, "agreement": "They agree on its sign, and span 0.16 eV (2% of ωB97M-V's).", "of_which_eV": {"zero-point": -0.08, "spin–orbit": 0.0}}, "the_ion's_relaxation_from_the_neutral's_structure_in_ωB97M-V_eV": -0.36, "the_orbital_that_is_emptied_in_ωB97M-V": {"percent_on": {"C 2p": 98}, "rms_radius_Å": 1.8, "without_that_electron_it_is_a": "doublet"}}, "attachment": {"vertical_electron_affinity": {"eV": {"ωB97M-V": 1.36, "PBE0-D3(BJ)": 1.25, "r²SCAN-D4": 1.05, "B2GP-PLYP-D3(BJ)": 1.21}, "agreement": "They agree on its sign, and span 0.31 eV (23% of ωB97M-V's).", "of_which_eV": {"spin–orbit": 0.0}}, "adiabatic_electron_affinity": {"eV": {"ωB97M-V": 1.96, "PBE0-D3(BJ)": 1.79, "r²SCAN-D4": 1.57, "B2GP-PLYP-D3(BJ)": 1.81}, "agreement": "They agree on its sign, and span 0.39 eV (20% of ωB97M-V's).", "of_which_eV": {"zero-point": 0.07, "spin–orbit": 0.0}}, "anion's_vertical_detachment_energy": {"eV": {"ωB97M-V": 2.46, "PBE0-D3(BJ)": 2.31, "r²SCAN-D4": 1.97, "B2GP-PLYP-D3(BJ)": 2.27}, "agreement": "They agree on its sign, and span 0.49 eV (20% of ωB97M-V's).", "of_which_eV": {"spin–orbit": 0.0}}, "the_ion's_relaxation_from_the_neutral's_structure_in_ωB97M-V_eV": -0.53, "the_extra_electron's_orbital_in_the_relaxed_anion_in_ωB97M-V": {"percent_on": {"Nb 4d": 76, "F 2p": 15, "beyond the free atoms' filled and partly filled shells": 7}, "rms_radius_Å": 1.3, "without_that_electron_it_is_a": "singlet"}}, "breaking": {"a_threshold_is": "The least energy that an electron has to bring, for two parts at rest in their lowest forms. An ion can appear later than that, since no barrier or rate of breaking is calculated, and attachment happens only at the molecule's resonances, which aren't calculated either. A negative threshold means that the step gives out energy. To break a bond into neutrals or an ion pair, an electron usually has to excite the molecule first, which can take several eV more than the energy given. Only the breaks that are listed were calculated, and another, such as one within a ligand or the loss of H2 or HX, may need less.", "breaks": [{"parts": [{"species": "NbF4", "name": "niobium tetrafluoride", "spins": {"NbF4": "doublet", "NbF4⁺": "singlet", "NbF4⁻": "singlet"}, "in_ωB97M-V_eV": {"adiabatic ionisation energy": 8.25, "adiabatic electron affinity": 1.66}}, {"species": "Ph", "name": "phenyl radical", "spins": {"Ph": "doublet", "Ph⁺": "singlet", "Ph⁻": "singlet"}, "in_ωB97M-V_eV": {"adiabatic ionisation energy": 8.08, "adiabatic electron affinity": 1.12}}], "thresholds": [{"bond dissociation energy at 0 K": "NbPhF4 → NbF4 + Ph", "eV": {"ωB97M-V": 2.77, "PBE0-D3(BJ)": 2.74, "r²SCAN-D4": 2.8, "B2GP-PLYP-D3(BJ)": 2.98}, "agreement": "They agree on its sign, and span 0.24 eV (9% of ωB97M-V's).", "of_which_eV": {"zero-point": -0.12, "spin–orbit": 0.0}}, {"dissociative ionisation": "e⁻ + NbPhF4 → NbF4⁺ + Ph + 2 e⁻", "eV": {"ωB97M-V": 11.02, "PBE0-D3(BJ)": 10.93, "r²SCAN-D4": 10.8, "B2GP-PLYP-D3(BJ)": 11.14}, "agreement": "They agree on its sign, and span 0.34 eV (3% of ωB97M-V's).", "of_which_eV": {"zero-point": -0.08, "spin–orbit": 0.0}, "dissociation_energy_of_NbPhF4⁺_into_these_in_ωB97M-V_eV": 1.79}, {"dissociative ionisation": "e⁻ + NbPhF4 → NbF4 + Ph⁺ + 2 e⁻", "eV": {"ωB97M-V": 10.85, "PBE0-D3(BJ)": 10.99, "r²SCAN-D4": 11.04, "B2GP-PLYP-D3(BJ)": 11.14}, "agreement": "They agree on its sign, and span 0.29 eV (3% of ωB97M-V's).", "of_which_eV": {"zero-point": -0.18, "spin–orbit": 0.0}, "dissociation_energy_of_NbPhF4⁺_into_these_in_ωB97M-V_eV": 1.62}, {"dissociative attachment": "e⁻ + NbPhF4 → NbF4⁻ + Ph", "eV": {"ωB97M-V": 1.11, "PBE0-D3(BJ)": 1.38, "r²SCAN-D4": 1.48, "B2GP-PLYP-D3(BJ)": 1.39}, "agreement": "They agree on its sign, and span 0.37 eV (33% of ωB97M-V's).", "of_which_eV": {"zero-point": -0.15, "spin–orbit": 0.0}, "dissociation_energy_of_NbPhF4⁻_into_these_in_ωB97M-V_eV": 3.07}, {"dissociative attachment": "e⁻ + NbPhF4 → NbF4 + Ph⁻", "eV": {"ωB97M-V": 1.65, "PBE0-D3(BJ)": 1.83, "r²SCAN-D4": 1.95, "B2GP-PLYP-D3(BJ)": 1.92}, "agreement": "They agree on its sign, and span 0.30 eV (18% of ωB97M-V's).", "of_which_eV": {"zero-point": -0.19, "spin–orbit": 0.0}, "dissociation_energy_of_NbPhF4⁻_into_these_in_ωB97M-V_eV": 3.61}, {"ion pair": "e⁻ + NbPhF4 → NbF4⁻ + Ph⁺ + e⁻", "eV": {"ωB97M-V": 9.19, "PBE0-D3(BJ)": 9.63, "r²SCAN-D4": 9.72, "B2GP-PLYP-D3(BJ)": 9.55}, "agreement": "They agree on its sign, and span 0.53 eV (6% of ωB97M-V's).", "of_which_eV": {"zero-point": -0.21, "spin–orbit": 0.0}}]}, {"parts": [{"species": "NbPhF3", "name": "trifluoro(phenyl)niobium", "spins": {"NbPhF3": "doublet", "NbPhF3⁺": "singlet", "NbPhF3⁻": "triplet"}, "in_ωB97M-V_eV": {"adiabatic ionisation energy": 7.16, "adiabatic electron affinity": 1.37}}, {"species": "F", "name": "fluorine atom", "spins": {"F": "doublet", "F⁺": "triplet", "F⁻": "singlet"}, "in_ωB97M-V_eV": {"adiabatic ionisation energy": 17.43, "adiabatic electron affinity": 3.34}}], "thresholds": [{"bond dissociation energy at 0 K": "NbPhF4 → NbPhF3 + F", "eV": {"ωB97M-V": 5.32, "PBE0-D3(BJ)": 5.24, "r²SCAN-D4": 5.56, "B2GP-PLYP-D3(BJ)": 5.42}, "agreement": "They agree on its sign, and span 0.32 eV (6% of ωB97M-V's).", "of_which_eV": {"zero-point": -0.11, "spin–orbit": 0.0}}, {"dissociative ionisation": "e⁻ + NbPhF4 → NbPhF3⁺ + F + 2 e⁻", "eV": {"ωB97M-V": 12.48, "PBE0-D3(BJ)": 12.26, "r²SCAN-D4": 12.4, "B2GP-PLYP-D3(BJ)": 12.38}, "agreement": "They agree on its sign, and span 0.22 eV (2% of ωB97M-V's).", "of_which_eV": {"zero-point": -0.08, "spin–orbit": 0.0}, "dissociation_energy_of_NbPhF4⁺_into_these_in_ωB97M-V_eV": 3.25}, {"dissociative ionisation": "e⁻ + NbPhF4 → NbPhF3 + F⁺ + 2 e⁻", "eV": {"ωB97M-V": 22.75, "PBE0-D3(BJ)": 22.67, "r²SCAN-D4": 23.08, "B2GP-PLYP-D3(BJ)": 22.79}, "agreement": "They agree on its sign, and span 0.41 eV (2% of ωB97M-V's).", "of_which_eV": {"zero-point": -0.11, "spin–orbit": 0.0}, "dissociation_energy_of_NbPhF4⁺_into_these_in_ωB97M-V_eV": 13.53}, {"dissociative attachment": "e⁻ + NbPhF4 → NbPhF3⁻ + F", "eV": {"ωB97M-V": 3.96, "PBE0-D3(BJ)": 3.92, "r²SCAN-D4": 4.32, "B2GP-PLYP-D3(BJ)": 4.16}, "agreement": "They agree on its sign, and span 0.40 eV (10% of ωB97M-V's).", "of_which_eV": {"zero-point": -0.18, "spin–orbit": 0.0}, "dissociation_energy_of_NbPhF4⁻_into_these_in_ωB97M-V_eV": 5.92}, {"dissociative attachment": "e⁻ + NbPhF4 → NbPhF3 + F⁻", "eV": {"ωB97M-V": 1.99, "PBE0-D3(BJ)": 2.02, "r²SCAN-D4": 2.27, "B2GP-PLYP-D3(BJ)": 2.07}, "agreement": "They agree on its sign, and span 0.28 eV (14% of ωB97M-V's).", "of_which_eV": {"zero-point": -0.11, "spin–orbit": 0.0}, "dissociation_energy_of_NbPhF4⁻_into_these_in_ωB97M-V_eV": 3.95}, {"ion pair": "e⁻ + NbPhF4 → NbPhF3⁺ + F⁻ + e⁻", "eV": {"ωB97M-V": 9.14, "PBE0-D3(BJ)": 9.04, "r²SCAN-D4": 9.11, "B2GP-PLYP-D3(BJ)": 9.03}, "agreement": "They agree on its sign, and span 0.11 eV (1% of ωB97M-V's).", "of_which_eV": {"zero-point": -0.08, "spin–orbit": 0.0}}]}], "notes": ["In ωB97M-V the lowest dissociative ionisation here is e⁻ + NbPhF4 → NbF4 + Ph⁺ + 2 e⁻, at 10.85 eV. Another is lower in PBE0-D3(BJ) and r²SCAN-D4.", "In ωB97M-V the lowest dissociative attachment here is e⁻ + NbPhF4 → NbF4⁻ + Ph, at 1.11 eV. It's the lowest in the other methods too."]}, "structures": [{"species": "NbPhF4", "spin": "singlet", "in_ωB97X-D3(BJ)": {"parts": [{"part": "Nb", "count": 1, "Hirshfeld_charge_e": 1.04}, {"part": "Ph", "count": 1, "distances_Å": {"Nb–C": 2.115}, "Hirshfeld_charge_e": -0.07}, {"part": "F", "count": 2, "distances_Å": {"Nb–F": 1.847}, "Hirshfeld_charge_e": -0.24}, {"part": "F", "count": 2, "distances_Å": {"Nb–F": 1.874}, "Hirshfeld_charge_e": -0.25}], "angles_degrees": {"C–Nb–F": [89, 116], "F–Nb–F": [90, 91, 128, 178]}, "zero_point_energy_eV": 2.748, "atoms_Å": "Nb 0.000 0.000 0.000; C 0.593 -1.310 -2.727; C 0.527 -1.475 -4.110; C -0.220 -0.585 -4.886; C -0.904 0.470 -4.279; C -0.844 0.639 -2.896; C -0.093 -0.249 -2.098; H 1.182 -2.011 -2.131; H 1.062 -2.302 -4.584; H -0.269 -0.716 -5.971; H -1.489 1.167 -4.886; H -1.385 1.467 -2.433; F -1.319 -0.853 0.971; F 1.079 -1.529 0.101; F 1.390 1.040 0.630; F -1.081 1.522 -0.165"}}, {"species": "NbPhF4⁺", "spin": "doublet", "⟨S²⟩_in_ωB97M-V": 0.77, "starts_relaxed": {"by the learned potential": 24, "by DFT": 2}, "in_ωB97X-D3(BJ)": {"parts": [{"part": "Nb", "count": 1, "Hirshfeld_charge_e": 1.13, "Hirshfeld_spin": 0.0}, {"part": "Ph", "count": 1, "distances_Å": {"Nb–C": 2.216}, "Hirshfeld_charge_e": 0.68, "Hirshfeld_spin": 1.0}, {"part": "F", "count": 2, "distances_Å": {"Nb–F": 1.817}, "Hirshfeld_charge_e": -0.18, "Hirshfeld_spin": 0.0}, {"part": "F", "count": 2, "distances_Å": {"Nb–F": 1.861}, "Hirshfeld_charge_e": -0.22, "Hirshfeld_spin": 0.0}], "angles_degrees": {"C–Nb–F": [81, 118, 119], "F–Nb–F": [94, 95, 122, 162]}, "zero_point_energy_eV": 2.669, "atoms_Å": "Nb 0.000 0.000 0.000; C 0.864 -0.939 -2.925; C 0.769 -1.147 -4.361; C -0.338 -0.709 -5.074; C -1.349 -0.067 -4.368; C -1.248 0.136 -2.932; C -0.143 -0.297 -2.191; H 1.763 -1.307 -2.421; H 1.594 -1.658 -4.868; H -0.413 -0.864 -6.153; H -2.244 0.297 -4.884; H -2.079 0.648 -2.436; F -0.647 -1.302 1.090; F 1.632 -0.847 -0.287; F 0.754 1.522 0.644; F -1.660 0.788 -0.292"}}, {"species": "NbPhF4⁻", "spin": "doublet", "⟨S²⟩_in_ωB97M-V": 0.75, "starts_relaxed": {"by the learned potential": 24, "by DFT": 2}, "in_ωB97X-D3(BJ)": {"parts": [{"part": "Nb", "count": 1, "Hirshfeld_charge_e": 0.78, "Hirshfeld_spin": 0.83}, {"part": "Ph", "count": 1, "distances_Å": {"Nb–C": 2.182}, "Hirshfeld_charge_e": -0.39, "Hirshfeld_spin": 0.04}, {"part": "F", "count": 2, "distances_Å": {"Nb–F": 1.898}, "Hirshfeld_charge_e": -0.32, "Hirshfeld_spin": 0.01}, {"part": "F", "count": 2, "distances_Å": {"Nb–F": 1.993}, "Hirshfeld_charge_e": -0.38, "Hirshfeld_spin": 0.06}], "angles_degrees": {"C–Nb–F": [91, 111], "F–Nb–F": [90, 137, 179]}, "zero_point_energy_eV": 2.677, "atoms_Å": "Nb 0.000 0.000 0.000; C 0.926 -2.624 -1.488; C 1.686 -3.429 -2.345; C 2.742 -2.871 -3.073; C 3.029 -1.509 -2.938; C 2.261 -0.714 -2.080; C 1.191 -1.249 -1.335; H 0.100 -3.065 -0.919; H 1.456 -4.495 -2.445; H 3.340 -3.497 -3.744; H 3.856 -1.066 -3.505; H 2.488 0.353 -1.979; F -1.504 0.735 -0.895; F 0.744 0.056 1.745; F 1.075 1.602 -0.501; F -1.100 -1.574 0.532"}}], "notes_on_the_results": {"doubts": ["ωB97M-V lies 0.36 eV outside the other functionals' range for e⁻ + NbPhF4 → NbF4⁻ + Ph⁺ + e⁻, so the main value is unsure. In smaller compounds of transition metals where it did so, CCSD(T) usually lay towards the others.", "The singlet of NbPhF3⁻ lies too close to its triplet to be sure of its spin."]}, "run_times": ["ωB97X-D3(BJ) relaxations of a neutral species, with its vibrations, and its single points in four functionals and with spin–orbit coupling, and its ions at that structure, its Hartree–Fock orbitals and its dipole in small fields, in PySCF (16 atoms): 829 s on 16 vCPUs (Intel Xeon).", "search over the ions' shapes, conformers and spins, with the learned potential OrbMol-v2, 4 runs (5 to 16 atoms): 22 to 59 s each on 4 vCPUs (AMD EPYC, Intel Xeon).", "ωB97X-D3(BJ) relaxations of a cation, with its vibrations, and its single points in four functionals and with spin–orbit coupling, in PySCF (16 atoms): 1,017 s on 16 vCPUs (AMD EPYC).", "ωB97X-D3(BJ) relaxations of an anion, with its vibrations, and its single points in four functionals and with spin–orbit coupling, in PySCF (16 atoms): 909 s on 16 vCPUs (AMD EPYC).", "ωB97X-D3(BJ) relaxations of a neutral species, with its vibrations, and its single points in four functionals and with spin–orbit coupling, and its ions at that structure, its Hartree–Fock orbitals and its dipole in small fields, in PySCF, 3 runs (1 to 11 atoms): 14 to 1,164 s each on 4 vCPUs (AMD EPYC).", "ωB97X-D3(BJ) relaxations of a cation, with its vibrations, and its single points in four functionals and with spin–orbit coupling, in PySCF, 3 runs (1 to 11 atoms): 10 to 620 s each on 4 vCPUs (AMD EPYC).", "ωB97X-D3(BJ) relaxations of an anion, with its vibrations, and its single points in four functionals and with spin–orbit coupling, in PySCF, 3 runs (1 to 11 atoms): 13 to 918 s each on 4 vCPUs (AMD EPYC, Intel Xeon).", "search over shapes, conformers and spins, with the learned potential OrbMol-v2 (15 atoms): 30 s on 4 vCPUs (AMD EPYC).", "ωB97X-D3(BJ) relaxations of a neutral species, with its vibrations, and its single points in four functionals and with spin–orbit coupling, and its ions at that structure, its Hartree–Fock orbitals and its dipole in small fields, in PySCF (15 atoms): 1,665 s on 8 vCPUs (Intel Xeon).", "ωB97X-D3(BJ) relaxations of a cation, with its vibrations, and its single points in four functionals and with spin–orbit coupling, in PySCF (15 atoms): 953 s on 8 vCPUs (AMD EPYC).", "ωB97X-D3(BJ) relaxations of an anion, with its vibrations, and its single points in four functionals and with spin–orbit coupling, in PySCF (15 atoms): 2,834 s on 8 vCPUs (AMD EPYC)."]}